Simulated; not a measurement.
{"fragment": "cyclo[CCCHCHCHCH]", "formula": "C6H4", "face": "CsCl-type RuSi(110)", "about": "Part of a network of reactions for the thermal atomic layer deposition of RuSi on itself. The slab was cut from the crystal at rev-vdW-DF2's lattice (a = 2.931 Å), and is 6.3 Å thick, with its lowest 50% of atoms held and Ru and Si outermost. In rev-vdW-DF2 it had the lowest surface energy of 8 endings of 5 low-index faces that aren't polar, each in its smallest cell, at chemical potentials midway between those of the film's equilibria with its two neighbouring solids. In rev-vdW-DF2's tests of this slab with Cl, CO and an adatom, a finer k-mesh than the energies' moved an energy of adsorption by up to 0.03 eV (1.5%), a wider cell (where the site was the same) by 0.02 eV (1.1%), and more held layers by 0.04 eV (2.2%), where the percentages are of those energies' mean size. The film is taken to be this form of the crystal, though it may grow in another, or be amorphous.", "method": "Plane-wave PAW DFT. rev-vdW-DF2 made the structures and vibrations, from starts that learned potentials proposed, and r²SCAN+rVV10, optB88-vdW and RPBE are single points on those structures. optB88-vdW is close kin to rev-vdW-DF2, so their agreement shows little, and RPBE has no dispersion, so it binds large fragments too weakly. A star marks what is adsorbed. Each fragment is alone in its cell on a clean face, where a film that grows is crowded and rough. Energies are electronic, with no zero-point energy unless they say so. The slab is Ru32Si32, with its lowest 32 atoms held, in a cell of 0.97 nm² by 25 Å, with a dipole correction. Its k-mesh is 2×2 shifted for structures and 3×3 for energies, which are extrapolated from a Gaussian smearing of 0.2 eV. Each energy had a search for lower electronic states. rev-vdW-DF2's also tested for a magnet, and the other methods have spin only where it found one. Free molecules and solids were relaxed in rev-vdW-DF2 too, in cells and meshes of their own, and each method has one cutoff for them and the slab. Atoms count as bonded within 1.22 times the sum of their covalent radii plus 0.1 Å, and hollows of different stacking aren't told apart. Wavenumbers are with the slab held still, so by the reduced mass the stretch of a bond to one of its atoms is too low, by up to about half where that atom is much the lighter.", "search": "The learned potential PET-MAD relaxed 112 starts, which were made by docking it at random sites. It then tried 96 changes to the lowest. Another learned potential relaxed 144 more starts. DFT relaxed 5 of the proposed structures.", "known_errors": ["Against 9 binding energies of H, O and small molecules on Ru, Rh and Ir, derived from measurements, the mean absolute error was 0.33 eV (29% of the mean size) in rev-vdW-DF2, 0.49 (43%) in r²SCAN+rVV10, 0.33 (29%) in optB88-vdW and 0.29 (25%) in RPBE. In rev-vdW-DF2, all of them were too strong. RPBE's error is mostly that of NH₃ and two alkanes, which it binds too weakly or not at all. In rev-vdW-DF2, 7 differences between them of over 0.2 eV (0.61 on average) were 25% off, and 100% had the right sign. So rev-vdW-DF2 missed our pass mark (0.2 eV and 25%, with differences under 50% off and 85% right in sign). Trends between faces are barely tested. No measured case had a halogen, a precursor or a large ligand, or was on Mo or a compound.", "A random 75 early fragments were searched again, about three times as hard and from another seed. In rev-vdW-DF2 that found a state over 0.1 eV lower (3% of a mean formation energy) in 6 of them, by at most 0.8 eV. The larger ones among them had had about 50 to 65 starts on PET-MAD, where later ones have 112."], "formation_energy_eV": {"reaction": "6 CH4(g) → cyclo[CCCHCHCHCH]* + 10 H2(g)", "rev-vdW-DF2": 6.98, "r²SCAN+rVV10": 7.93, "optB88-vdW": 6.91, "RPBE": 8.59, "range": "1.68 eV, 22% of their mean size (1.02 eV without RPBE)", "signs": "agree"}, "in_rev-vdW-DF2": {"bonded": "C to 1 Ru and 1 Si; C to 1 Ru", "bonds_to_the_slab_Å": {"C1–Si(s)": [1.93], "C1–Ru(s)": [2.36], "C2–Ru(s)": [2.06]}, "own_bonds_Å": {"C1–C2": 1.42, "C2–C3": 1.41, "C3–C5": 1.39, "C5–C7": 1.41, "C1–C9": 1.42, "C7–C9": 1.38}, "bader_charge_e": -0.86, "bader_charges_e": {"C1": -0.72, "C2": -0.21, "C3": -0.01, "C5": -0.01, "C7": -0.01, "C9": -0.02}, "work_function_eV": {"clean": 5.14, "with_it": 4.52}, "d_band_centre_of_the_bonded_atoms_when_clean_eV": -1.33, "largest_move_of_a_slab_atom_Å": 0.25, "wavenumbers_cm-1": "56 85 113 202 228 260 404 434 630 647 682 723 842 930 968 979 982 1020 1101 1155 1200 1305 1381 1386 1504 1536 3054 3068 3082 3095", "poses_and_their_eV_above_it_on_the_structures_mesh": [["C to 1 Ru and 1 Si; C to 1 Ru", 0.0], ["C to 1 Ru and 1 Si (×2)", 0.06], ["C to 1 Ru (×2)", 0.14]], "structure_Å": "C1 0.00 0.00 1.69; C2 0.22 -1.40 1.77; C3 0.66 -1.96 2.98; H4 0.84 -3.03 3.07; C5 0.88 -1.13 4.08; H6 1.23 -1.57 5.02; C7 0.69 0.26 3.99; H8 0.89 0.89 4.87; C9 0.25 0.83 2.81; H10 0.07 1.91 2.74; Si(s) -1.08 0.39 0.14; Ru(s) 1.54 0.14 -0.09; Ru(s) -0.06 -2.24 -0.10"}, "run_times": ["a search for a fragment's poses with the learned potential PET-MAD (74 atoms): 703 s on 16 vCPUs (AMD EPYC).", "relaxations with a learned potential, and not DFT (74 atoms): 20 s on one shared H100.", "rev-vdW-DF2 relaxation of a slab, 6 runs (64 to 74 atoms): 22 to 129 s each on 16 vCPUs (AMD EPYC, Intel Xeon).", "rev-vdW-DF2 single point on a slab, with a search for lower electronic states, 4 runs (64 to 74 atoms): 13 to 428 s each on 16 vCPUs (AMD EPYC).", "r²SCAN+rVV10 single point on a slab, with a search for lower electronic states, 2 runs (64 to 74 atoms): 73 to 79 s each on 16 vCPUs (AMD EPYC).", "optB88-vdW single point on a slab, with a search for lower electronic states, 2 runs (64 to 74 atoms): 22 to 39 s each on 16 vCPUs (AMD EPYC).", "RPBE single point on a slab, with a search for lower electronic states, 2 runs (64 to 74 atoms): 19 to 59 s each on 16 vCPUs (AMD EPYC).", "rev-vdW-DF2 force constants of an adsorbate by finite differences in the DFT code, 2 runs (74 atoms): 260 to 355 s each on 16 vCPUs (AMD EPYC)."]}